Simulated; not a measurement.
{"formula": "Li8Mn4O11", "space_group": "P1", "property": "altermagnetism and spin splitting", "method": {"name": "r²SCAN+U (U = 1.7 eV on Mn)", "program": "dft", "known_error": "Its classing of a given order agreed with a second analysis for all 137 antiferromagnets in our tests, so it is as sure as the calculated order and structure."}, "notes": ["The remaining notes are on the crystal's structure and ground state.", "In our tests on oxides, the gap in r²SCAN with a U missed measured ones by 0.5 eV on average, and was about as often too wide as too narrow.", "r²SCAN+U can choose the wrong magnetic order, or give one to a crystal that really has none."], "values": {"is_altermagnet": false, "largest_spin_moment_within_a_sphere_μB": 3.14}, "structure": {"cell": {"a": 4.948, "b": 5.027, "c": 8.575, "alpha": 73.48, "beta": 84.38, "gamma": 80.36}, "sites": [["Li", "1a", 0, 0, 0], ["Li", "1a", 0.0043, 0.7239, 0.3165], ["Li", "1a", 0.2631, 0.4739, 0.08], ["Li", "1a", 0.4922, 0.8927, 0.143], ["Li", "1a", 0.5028, 0.5492, 0.4845], ["Li", "1a", 0.5487, 0.1967, 0.8071], ["Li", "1a", 0.7574, 0.971, 0.5628], ["Li", "1a", 0.9869, 0.4112, 0.6165], ["Mn", "1a", 0.2561, 0.8168, 0.7297], ["Mn", "1a", 0.2609, 0.1393, 0.3986], ["Mn", "1a", 0.7445, 0.6309, 0.8997], ["Mn", "1a", 0.7597, 0.2988, 0.2299], ["O", "1a", 0.118, 0.101, 0.2027], ["O", "1a", 0.1495, 0.788, 0.5249], ["O", "1a", 0.3649, 0.8496, 0.9271], ["O", "1a", 0.3616, 0.1874, 0.5923], ["O", "1a", 0.4021, 0.4759, 0.2782], ["O", "1a", 0.6174, 0.9637, 0.3478], ["O", "1a", 0.6158, 0.5869, 0.7071], ["O", "1a", 0.6552, 0.2716, 0.0266], ["O", "1a", 0.8685, 0.6427, 0.1016], ["O", "1a", 0.8909, 0.9637, 0.7819], ["O", "1a", 0.8995, 0.3398, 0.4203]], "relaxed_in": "r²SCAN+U (U = 1.7 eV on Mn)", "starting_structure": "a calculated one from the Open Quantum Materials Database"}, "ground_state": {"method": "r²SCAN+U", "program": "dft", "energy_above_hull_meV_per_atom": 13, "magnetic_order": "antiferromagnetic"}, "notes_on_the_results": {"notes": ["In the calculated order, spins are opposed in all of the Mn1–Mn3 pairs at 2.83 Å and in all of the Mn1–Mn2 pairs at 2.84 Å. An element's sites are numbered as they come in the structure. The real crystal's pattern can be another.", "It isn't an altermagnet, since a translation takes one spin's atoms to the other's, which makes the two spins' bands the same at every k-point. None of the orders that were searched is one."]}}